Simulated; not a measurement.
{"formula": "GeWF6", "space_group": "R-3", "property": "relaxed structure and formation energy", "method": {"name": "r²SCAN+U (U = 3 eV on W)", "program": "dft", "known_error": "On oxides and halides with a U in our tests, it missed measured formation enthalpies by 0.03 eV per atom and volumes by 1% on average. Its competing phases and elements may have used any of our builds. Put on one zero, their energies agreed within 0.13 meV per atom in nine of ten, but about one magnetic run in fifty ended in another state."}, "notes": ["The values with spin–orbit coupling rest on a further run, with no atom moved and the spins started along c. All the others leave it out.", "The hull is built from a list of measured and predicted phases of these elements, in the same method. Most of those were relaxed by a learned potential and then loosely by DFT, which in a few left the potential's cell as it was.", "The energies of the metals with a U, and of O₂, F₂ and Cl₂, each have a shift that is fitted to measured formation enthalpies.", "In our tests on fluorides of Cr and Co, the method favoured the metal's higher valence by about 0.2 eV per metal atom, which bears on the energy above the hull.", "The formation energy is relative to diamond Ge, W's fitted energy and F₂'s fitted energy.", "Our list of phases has no other structure of this formula, so none was compared.", "Its gap is called direct or indirect in the zone of the magnetic cell, which is twice as large as the crystal's primitive cell and folds its bands.", "The formation energy isn't corrected for spin–orbit coupling.", "The gap in r²SCAN+U may be too narrow, but a U on Mo or W can also open a gap in a crystal that is really a metal.", "The magnetic orders were compared without spin–orbit coupling, which is strong on W, and can change which is lowest.", "r²SCAN+U can choose the wrong magnetic order, or give one to a crystal that really has none."], "caution": "Some of these results are doubtful; see the notes after them.", "structure": {"cell": {"a": 5.228, "c": 15.26}, "sites": [["Ge", "3a", 0, 0, 0], ["W", "3b", 0, 0, 0.5], ["F", "18f", 0.0262, 0.37, 0.2451]], "relaxed_in": "r²SCAN+U (U = 3 eV on W)", "before_relaxation": {"source": "a calculated one from the Alexandria database", "space_group": "R-3", "cell": {"a": 5.539, "c": 15.245}, "sites": [["Ge", "3a", 0, 0, 0], ["W", "3b", 0, 0, 0.5], ["F", "18f", 0.0227, 0.3967, 0.2461]]}}, "values": {"formation_energy_eV_per_atom": -2.417, "energy_above_hull_meV_per_atom": 64, "band_gap_eV": 2.2, "gap_is_direct": false, "least_direct_gap_eV": 2.22, "density_g_per_cm3": 5.11, "volume_Å3_per_atom": 15.05, "magnetic_order": "antiferromagnetic", "kind_of_order_is_decided_in_this_method": false, "net_moment_μB_per_formula_unit": 0.0, "band_gap_with_spin_orbit_eV": 2.17, "dimensions_of_bonding": 3, "is_polar": false, "nearest_neighbours_Å": {"W–F": 1.98, "Ge–F": 2.24}, "neighbours": {"Ge": "6 F at 2.24 Å [GeF₆ octahedron]", "W": "6 F at 1.98 Å [WF₆ octahedron]", "F": "1 W at 1.98 Å and 1 Ge at 2.24 Å (W–F–Ge 138°)"}, "shortest_distances_of_other_pairs_Å": {"Ge–W": 3.95}, "lowest_mixture_of_other_formulas": [{"formula": "Ge3F8", "space_group": "P2_1/c", "share_of_atoms": 0.458, "formation_energy_eV_per_atom": -2.401, "structure_is_from": "the Materials Project"}, {"formula": "WF3", "space_group": "R-3c", "share_of_atoms": 0.444, "formation_energy_eV_per_atom": -2.493, "structure_is_from": "our own calculations"}, {"formula": "WF6", "space_group": "Pnma", "share_of_atoms": 0.097, "formation_energy_eV_per_atom": -2.807, "structure_is_from": "the Materials Project"}], "energy_above_that_mixture_meV_per_atom": 64}, "notes_on_the_results": {"notes": ["DFT reaches this structure both by itself and after a learned potential has taken the relaxation's first steps. No distortion of lower symmetry was looked for, except any that an order of spins or orbitals brings, so the crystal may be unstable against one.", "The lowest orders that were compared lie within 1 meV per magnetic atom of each other, so in this method the crystal would order only below about 10 K, if at all, unless other pairs of spins couple more strongly.", "Through its 6 F, Ge shares corners with 6 W. Through its 6 F, W shares corners with 6 Ge.", "The magnetic order is undecided, since the lowest states are too close to rank with confidence.", "The gap depends on the order: in r²SCAN+U and on the same k-points, another state, with a net moment of 2.0 μB per formula unit, has a gap that is 0.28 eV narrower.", "Occupations of the d shells' natural orbitals, out of 1 for each spin, with U = 3 eV on W: W, majority 0.98 × 2, 0.27 × 2, 0.19 and minority 0.26 × 2, 0.16, 0.13 × 2.", "The electrons with a U may settle in several states, and this is the lowest that a search found in this cell."]}, "run_times": {"relaxation_and_ground_state": ["The learned potential PET-MAD, first guess at the structure, which DFT may not use (8 atoms): 12 s on 4 vCPUs (Intel Xeon).", "r²SCAN+U single point, 10 runs (spin-polarised): from 8 s (8 atoms, 4×4×4 k-mesh) to 15 s (16 atoms, 32 k-points, light settings) on 4 vCPUs (AMD EPYC), summing to 1.8 min.", "r²SCAN+U search for the lowest filling of the orbitals, 3 runs (spin-polarised, light settings): from 9 s (16 atoms, 16 k-points) to 30 s (8 atoms, 25 k-points) on 4 vCPUs (AMD EPYC), summing to 59 s.", "r²SCAN+U relaxation, 2 runs (8 atoms, spin-polarised, 8 steps): 16 s (4×4×4 k-mesh) and 20 s (98 k-points) on 4 vCPUs (AMD EPYC).", "r²SCAN+U relaxation, 3 runs (spin-polarised, 2 steps): from 10 s (8 atoms, 7×7×7 k-mesh) to 14 s (8 atoms, 392 k-points) on 16 vCPUs (AMD EPYC), summing to 36 s.", "r²SCAN+U single point (8 atoms, 4×4×4 k-mesh, light settings): 5 s on 4 vCPUs (AMD EPYC).", "r²SCAN+U single point with band energies, 2 runs (16 atoms, 196 k-points, spin-polarised): 14 s (bands at 48 k-points) and 14 s (bands at 29 k-points) on 16 vCPUs (AMD EPYC).", "r²SCAN+U single point with band energies (16 atoms, 32 k-points, bands at 10 k-points, spin-polarised): 19 s on 4 vCPUs (AMD EPYC).", "r²SCAN+U+SOC single point with band energies (16 atoms, 32 k-points, bands at 10 k-points): 13 s on 16 vCPUs (AMD EPYC).", "Together these used 36 vCPU-minutes."]}}